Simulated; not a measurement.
{"formula": "Mg4ZnSe5", "space_group": "R3m", "property": "band gap", "method": {"name": "HSE06, without phonons or spin–orbit coupling, but for the values that name the coupling", "program": "dft", "known_error": "In our tests on 150 semiconductors to which it gave 1 to 4 eV, HSE06 missed the measured gap by 0.3 eV on average, and was up to about 1 eV too narrow in ionic ones."}, "notes": ["The change that spin–orbit coupling makes to the gap is from HSE06 made self-consistent with it.", "In our tests on 16 gaps under 4 eV, HSE06 with the coupling was 0.2 eV narrower than measured on average, and it can be 1 eV narrower in an ionic crystal."], "structure": {"cell": {"a": 4.146, "c": 50.948}, "sites": [["Mg", "3a", 0, 0, 0], ["Mg", "3a", 0, 0, 0.1979], ["Mg", "3a", 0, 0, 0.4011], ["Mg", "3a", 0, 0, 0.5989], ["Zn", "3a", 0, 0, 0.7994], ["Se", "3a", 0, 0, 0.1475], ["Se", "3a", 0, 0, 0.3508], ["Se", "3a", 0, 0, 0.5486], ["Se", "3a", 0, 0, 0.7514], ["Se", "3a", 0, 0, 0.9497]], "relaxed_in": "r²SCAN+rVV10", "starting_structure": "a calculated one from the Alexandria database"}, "values": {"band_gap_eV": 3.05, "gap_type": "direct", "valence_top_at": "Γ", "conduction_bottom_at": "Γ", "least_direct_gap_eV": 3.05, "band_gap_with_spin_orbit_eV": 2.92, "least_direct_gap_with_spin_orbit_eV": 2.92}, "ground_state": {"method": "r²SCAN+rVV10", "program": "dft", "energy_above_hull_meV_per_atom": 30, "band_gap_eV": 2.54, "magnetic_order": "none"}, "run_times": {"this_property": ["HSE06 single point (10 atoms, 49 k-points): 53 s on 16 vCPUs (AMD EPYC).", "r²SCAN+SOC single point with band energies (10 atoms, 25 k-points, with a search for the band edges): 51 s on 16 vCPUs (AMD EPYC).", "HSE06+SOC single point (10 atoms, 49 k-points): 5.3 min on 16 vCPUs (AMD EPYC).", "r²SCAN single point, 2 runs (10 atoms): 5 s (49 k-points) and 17 s (196 k-points) on 4 vCPUs.", "r²SCAN single point with band energies, 2 runs (10 atoms, 49 k-points): 5 s (bands at 3 k-points) and 11 s (bands at 28 k-points) on 4 vCPUs (AMD EPYC).", "Together these used 1.9 vCPU-hours."]}}